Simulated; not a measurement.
{"formula": "KZnInSe3", "space_group": "P2_1/m", "property": "electric field gradients and quadrupole couplings", "method": {"name": "r²SCAN+rVV10", "program": "dft", "known_error": "In our tests on 74 crystals, 83 quadrupole couplings of various elements lay typically 10% from the measured ones, and within 25% four times in five, though small ones can be far off."}, "notes": ["The gradients are for atoms at rest. Vzz is the tensor's principal value of largest size. A coupling is the size of eQVzz/h, for the isotope's tabulated quadrupole moment Q (Stone, IAEA, INDC(NDS)-0833, 2021). A site's number counts its element's sites in the structure's order.", "Spin–orbit coupling is left out, which can move the gradients at and beside In. In our tests it moved some heavy elements' by next to nothing, and Bi's in Bi₂Se₃ by over half.", "The remaining notes are on the crystal's structure and ground state.", "The gap in r²SCAN+rVV10 is typically 20 to 30% too narrow, by our tests."], "values": {"sites": {"K": {"Vzz_1e21_V_per_m2": -0.4, "asymmetry": 0.46, "isotope": "39K", "quadrupole_coupling_size_MHz": 0.587, "highest_NQR_line_MHz": 0.304}, "Zn": {"Vzz_1e21_V_per_m2": -1.25, "asymmetry": 0.76, "isotope": "67Zn", "quadrupole_coupling_size_MHz": 3.68, "highest_NQR_line_MHz": 1.01}, "In": {"Vzz_1e21_V_per_m2": 5.76, "asymmetry": 0.2, "Vzz_axis": "towards a neighbouring Se", "isotope": "115In", "quadrupole_coupling_size_MHz": 108, "highest_NQR_line_MHz": 17.9}, "Se1": {"Vzz_1e21_V_per_m2": 5.94, "asymmetry": 0.56}, "Se2": {"Vzz_1e21_V_per_m2": -6.52, "asymmetry": 0.18}, "Se3": {"Vzz_1e21_V_per_m2": -8.27, "asymmetry": 0.19}}}, "structure": {"cell": {"a": 8.866, "b": 3.962, "c": 9.57, "beta": 106.44}, "sites": [["K", "2e", 0.2039, 0.25, 0.2428], ["Zn", "2e", 0.0837, 0.25, 0.605], ["In", "2e", 0.6627, 0.25, 0.1218], ["Se", "2e", 0.1207, 0.25, 0.8675], ["Se", "2e", 0.531, 0.25, 0.8315], ["Se", "2e", 0.793, 0.25, 0.4708]], "relaxed_in": "r²SCAN+rVV10", "starting_structure": "a calculated one from the Alexandria database"}, "ground_state": {"method": "r²SCAN+rVV10", "program": "dft", "energy_above_hull_meV_per_atom": 57, "magnetic_order": "none"}, "notes_on_the_results": {"notes": ["By Löwdin's projections, In's p orbital along the axis of Vzz holds 0.52 electrons, and the two across it 0.55 each on average. These counts move charge from anions to cations, so they compare only between sites with like neighbours, and to about 0.03 electron. In our tests an imbalance of under 0.2 electron followed the gradient poorly."]}, "run_times": {"this_property": ["r²SCAN+rVV10 single point with electric field gradients (12 atoms, 120 k-points): 15 s on 16 vCPUs (Intel Xeon).", "r²SCAN+rVV10 single point (12 atoms, 120 k-points): 27 s on 16 vCPUs (Intel Xeon).", "Together these used 11 vCPU-minutes."]}}